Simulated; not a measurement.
{"formula": "Nb2Ir9Cu", "space_group": "P4/mmm", "property": "plasma frequency and Fermi velocity", "method": {"name": "r²SCAN", "program": "The DFT code and BoltzTraP2 26.3.1", "known_error": "In our tests on 28 metals, its plasma frequencies missed the measured ones by 13% in the median and were mostly too high, most of all in the magnets Fe and FeSn, at 1.7 and 2.6 times the measured."}, "notes": ["BoltzTraP2 interpolated the bands from 1836 irreducible k-points. The sums over the Fermi surface are at 300 K, without spin–orbit coupling. The plasma frequency is Drude's, unscreened. All electrons are taken to have one mean free path λ, which isn't calculated. Correlations that make electrons heavier are left out."], "structure": {"cell": {"a": 3.878, "c": 11.563}, "sites": [["Nb", "2g", 0, 0, 0.3264], ["Ir", "1c", 0.5, 0.5, 0], ["Ir", "2e", 0, 0.5, 0.5], ["Ir", "2h", 0.5, 0.5, 0.3327], ["Ir", "4i", 0, 0.5, 0.1648], ["Cu", "1a", 0, 0, 0]], "relaxed_in": "r²SCAN", "starting_structure": "a calculated one from the Alexandria database"}, "values": {"plasma_frequency_eV": 4.86, "rms_fermi_velocity_1e5_m_per_s": 4.31, "resistivity_times_mean_free_path_1e-16_ohm_m2": 9.98, "lowest_plasma_frequency_eV": 3.67, "highest_plasma_frequency_eV": 5.36, "resistivity_times_mean_free_path_along_best_axis_1e-16_ohm_m2": 8.05, "resistivity_times_mean_free_path_along_worst_axis_1e-16_ohm_m2": 19.2}, "ground_state": {"method": "r²SCAN", "program": "dft", "energy_above_hull_meV_per_atom": 61, "magnetic_order": "none"}, "notes_on_the_results": {"notes": ["The plasma frequency is 5.36 eV in the ab plane and 3.67 along c, with a root mean square of 4.86. On their own k-mesh, these sums have 0.71 states per eV and atom at the Fermi level.", "The resistivity times λ is 8.05 × 10⁻¹⁶ Ω m² in the ab plane and 19.2 along c, with a harmonic mean of 9.98."]}, "run_times": {"this_property": ["r²SCAN single point with band energies (12 atoms, 256 k-points, bands at 56 k-points): 45 s on 4 vCPUs (Intel Xeon).", "r²SCAN single point with band energies, 10 runs (12 atoms, 256 k-points): from 10 s (bands at 126 k-points) to 39 s (bands at 300 k-points) on 16 vCPUs, summing to 3.8 min.", "BoltzTraP2, band interpolation and Boltzmann transport, 5 runs (12 atoms, 15 bands): from 6 s (56 irreducible k-points) to 32 s (1,836 irreducible k-points) on 4 vCPUs (Intel Xeon), summing to 67 s.", "Together these used 69 vCPU-minutes."]}}